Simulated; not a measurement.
{"material": "amorphous Y₄₃Zr₄₃Hf₁₄ oxide", "nominal_atomic_percent": {"Hf": 5.03, "O": 64.09, "Y": 15.44, "Zr": 15.44}, "how_its_cells_were_made": "The learned potential PET-MAD-S 1.6 cooled 6 melts of about 103 atoms (starting temperature 3700 to 4500 K) at 81 to 300 K/ps, with its pressure corrected to DFT's, to 45% of their starting temperature, and then to 300 K in a few ps. VASP, in r²SCAN+rVV10 without spin, then relaxed each glass's atoms and volume at 0 K. Springs kept the hot anions from pairing. So fast a quench leaves more disorder than a real glass has, and the composition may really crystallise or unmix.", "cell": "Number 6 of 6. One cell's values scatter about the glass's.", "atoms_in_the_cell": {"Hf": 5, "O": 66, "Y": 16, "Zr": 16}, "structure": {"method": "A learned potential's quench, last relaxed in r²SCAN+rVV10 by our DFT code.", "cubic_cell_side_angstrom": 11.052, "positions_angstrom": {"Hf": [[2.25, 7.33, 5.8], [4.23, 1.77, 6.44], [5.64, 1.52, 9.53], [1.8, 6.53, 8.75], [8.18, 9.28, 10.22]], "O": [[1.82, 4.44, 8.53], [9.02, 4.35, 10.97], [9.34, 5.0, 8.56], [8.6, 10.11, 8.34], [0.55, 6.89, 7.11], [0.35, 5.97, 10.02], [3.58, 3.79, 6.75], [4.65, 1.01, 0.25], [5.3, 5.82, 4.74], [0.33, 1.64, 5.24], [8.02, 2.43, 8.54], [4.46, 6.22, 1.15], [2.85, 2.51, 4.73], [3.62, 2.19, 9.26], [4.13, 9.26, 10.1], [10.48, 1.34, 2.61], [5.98, 10.81, 2.44], [10.93, 2.75, 8.3], [5.92, 8.76, 6.42], [10.42, 10.07, 5.71], [1.02, 6.34, 1.6], [0.75, 9.33, 1.63], [3.06, 5.97, 3.23], [6.77, 8.26, 8.93], [8.37, 2.63, 4.54], [10.06, 1.91, 10.81], [5.56, 2.76, 7.85], [7.54, 4.93, 6.51], [3.53, 6.75, 7.27], [1.73, 10.74, 3.95], [8.99, 7.47, 10.78], [3.8, 8.89, 1.95], [7.23, 0.33, 6.24], [10.66, 4.43, 5.72], [2.04, 9.2, 6.74], [6.7, 5.8, 2.36], [2.44, 1.12, 7.04], [5.5, 3.01, 5.01], [6.84, 5.67, 10.89], [4.54, 0.52, 4.89], [0.76, 7.76, 4.25], [2.0, 5.32, 5.37], [3.89, 3.89, 0.06], [8.29, 10.07, 3.96], [8.99, 7.77, 2.35], [6.65, 10.85, 9.91], [9.14, 6.17, 4.62], [1.37, 3.85, 2.88], [6.34, 8.27, 3.5], [9.07, 7.74, 6.72], [6.47, 8.68, 0.59], [5.71, 5.39, 8.64], [4.25, 3.85, 2.6], [6.41, 3.12, 10.52], [1.69, 0.42, 10.56], [0.41, 10.93, 7.96], [3.53, 8.2, 4.46], [10.23, 9.71, 10.14], [4.9, 0.22, 7.91], [1.33, 3.53, 0.23], [2.8, 1.42, 2.06], [9.3, 4.71, 2.46], [1.38, 8.41, 9.39], [6.8, 3.03, 2.18], [3.38, 6.04, 9.85], [8.62, 10.47, 0.89]], "Y": [[0.12, 7.81, 0.15], [4.96, 1.76, 3.09], [8.94, 2.74, 1.54], [10.59, 8.93, 7.86], [7.27, 2.59, 6.44], [1.26, 3.34, 6.63], [7.51, 4.67, 4.09], [5.23, 7.19, 10.2], [0.16, 5.49, 3.72], [9.55, 8.31, 4.62], [9.77, 1.02, 8.85], [9.41, 0.79, 4.59], [2.56, 10.34, 8.83], [5.99, 10.06, 4.71], [10.86, 0.02, 0.74], [5.81, 6.62, 6.77]], "Zr": [[9.53, 5.75, 6.67], [7.55, 4.38, 9.27], [3.9, 4.22, 8.77], [3.7, 4.44, 4.59], [5.66, 4.34, 1.06], [7.65, 9.32, 2.22], [2.06, 8.99, 3.08], [10.89, 3.98, 9.87], [6.59, 10.03, 7.8], [2.73, 2.02, 0.07], [8.4, 6.08, 1.17], [1.38, 1.92, 3.41], [4.91, 10.08, 0.69], [2.56, 5.07, 1.41], [1.22, 10.91, 5.99], [4.82, 7.07, 3.01]]}}, "density": {"method": "The volume that VASP's r²SCAN+rVV10 gave after the learned potential's quench.", "known_error": "It was 4% from the measured density (root mean square) in 45 oxide glasses and dense films.", "g_per_cm3": 5.94}, "thermal_conductivity": {"method": "Calculated by the harmonic theory of Allen and Feldman, in r²SCAN+rVV10 without spin, by our plane-wave PAW DFT code. That relaxed the cell's atoms again at its volume, to 0.003 eV/Å, and found its force constants by perturbation theory, at 500 eV and Γ. They were interpolated to 4×4×4 wavevectors, with the long-ranged forces of the Born charges. A mode's diffusivity sums its couplings to the others by the heat flux, and we gave that sum's delta function a Gaussian's standard deviation of 1.1 meV, which is four spacings of the lower half of the modes. The modes have Bose–Einstein statistics, and the structure is frozen at every temperature. Anharmonicity, the long free paths of sound waves, any electrons' heat and a film's interfaces are left out.", "known_error": "It usually reads low, and it failed its check on films. For about 55 bulk oxide glasses at room temperature, it gave a median 0.8 of the measured value, and 0.65 to 1.1 for eight in ten. About a quarter of those were measured as diffusivities, which we multiplied by our own heat capacities. For 19 oxide and nitride films the median was 0.8 too, but that range was 0.5 to 1.6, and it predicted the changes between one laboratory's films no better than assuming none. In–Zn and In–Ga–Zn oxides read 0.45 to 0.75, and no oxide of Hf or Zr could be checked. Other temperatures are nearly unchecked, and the cold values can be much lower still, as Si₃N₄'s was at 100 K.", "at_300_k_w_per_m_k": 0.982, "along_x_y_and_z_at_300_k_w_per_m_k": [0.896, 0.96, 1.09], "by_temperature_w_per_m_k": {"100 K": 0.49, "150 K": 0.686, "200 K": 0.823, "250 K": 0.917, "300 K": 0.982, "400 K": 1.06, "500 K": 1.1, "600 K": 1.13}}, "dielectric_response": {"method": "Perturbation theory in r²SCAN+rVV10 by our DFT code, on a shifted 2×2×2 mesh, with the ions' part from the harmonic modes at Γ. One soft mode can dominate that part in a cell.", "known_error": "These weren't themselves checked against measurements. In 356 oxide cells both constants were a median 2% above those of a method in VASP, whose static constant erred by about 25% against measured oxides. That one was 1.6 to 1.8 times too high for five of nine films with much La or Zr, and only 0.4 to 0.6 of the four highest measured constants, those of Nb₂O₅, SrTa₂O₆, LaLuO₃ and a bismuth borate.", "electronic_dielectric_constant": 4.35, "static_dielectric_constant": 21.7, "mean_born_charges_e": {"Hf": 4.81, "O": -2.52, "Y": 3.89, "Zr": 5.0}}, "notes_on_the_results": {"remarks": ["2 of the 6 melts showed Bragg peaks at first, and ended amorphous only when cooled again, faster."]}, "run_times": ["r²SCAN+rVV10 relaxation, perturbation theory with a field and Allen–Feldman sums in our DFT code (103 atoms): 746 s on 16 vCPUs (AMD EPYC)."]}